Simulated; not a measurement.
{"formula": "Na2FeAlSi4O12", "space_group": "C2", "property": "refractive index and optical absorption", "method": {"name": "r²SCAN+U by independent particles, moved to HSE06's gap, without excitons, local fields, phonons or spin–orbit coupling", "program": "dft", "known_error": "We have no test on magnets, and in our tests on 54 other crystals with direct gaps over 1.2 eV, it missed the refractive index measured below the gap by 3% on average."}, "notes": ["In a magnet one shift for all transitions is crude, and those within an ion's own shell, which colour many such crystals, are missing.", "The onsets share the error of HSE06's gap. In our tests on 44 magnetic insulators of 3d metals, HSE06 missed the measured gap, mostly an edge of absorption, by 0.7 eV on average, and was usually too wide.", "The remaining notes are on the crystal's structure and ground state.", "In our tests on oxides, the gap in r²SCAN with a U missed measured ones by 0.5 eV on average, and was about as often too wide as too narrow.", "r²SCAN+U can choose the wrong magnetic order, or give one to a crystal that really has none."], "structure": {"cell": {"a": 9.547, "b": 8.676, "c": 5.275, "beta": 107.69}, "sites": [["Na", "2a", 0, 0, 0], ["Na", "2b", 0, 0.5987, 0.5], ["Fe", "2a", 0, 0.3961, 0], ["Al", "2b", 0, 0.2011, 0.5], ["Si", "4c", 0.2077, 0.891, 0.5142], ["Si", "4c", 0.211, 0.7084, 0.0212], ["O", "4c", 0.11, 0.2179, 0.8687], ["O", "4c", 0.1133, 0.3734, 0.3969], ["O", "4c", 0.136, 0.0584, 0.4504], ["O", "4c", 0.1442, 0.5392, 0.952], ["O", "4c", 0.1436, 0.7904, 0.2378], ["O", "4c", 0.1507, 0.8061, 0.7422]], "relaxed_in": "r²SCAN+U (U = 2.5 eV on Fe)", "starting_structure": "a calculated one from the Materials Project"}, "values": {"refractive_index_at_long_wavelengths": 1.68, "electronic_permittivity": 2.84, "refractive_index_at_589_nm": 1.71, "refractive_index_at_589_nm_by_polarisation": {"at 9° from c": 1.69, "along b": 1.71, "nearly perpendicular to the bc plane": 1.72}, "birefringence_at_long_wavelengths": 0.018, "birefringence_at_589_nm": 0.022, "abbe_number": 43, "onset_of_direct_absorption_at_1_per_μm_eV": 4.34, "onset_above_band_gap_eV": 0.01, "onset_of_direct_absorption_at_10_per_μm_eV": 4.73, "direct_absorption_at_589_nm_per_μm": 0, "efficiency_of_an_ideal_solar_cell_0.5_μm_thick_by_direct_absorption_percent": 0.0}, "ground_state": {"method": "r²SCAN+U", "program": "dft", "energy_above_hull_meV_per_atom": 1, "magnetic_order": "antiferromagnetic"}, "notes_on_the_results": {"notes": ["Every transition is moved up by 1.14 eV, which makes the least direct gap 4.33 eV, as in HSE06. That is also its band gap.", "The transition across r²SCAN+U's least direct gap is weak: its Kane energy 2|p|²/m is 0.04 eV, as a mean over polarisations. That is summed over the 2 transitions within about 0.03 eV of the lowest. No transition at that point up to 3.0 eV higher has a mean Kane energy of 1 eV.", "Some polarisation reaches 1 per μm at 4.33 eV, and at 4.66 eV all of them do, a spread of 0.33 eV. The first polarisation lies at 15° from a and the last nearly perpendicular to the ab plane, 81° apart.", "Up to 11 eV, the mean ε₂, smoothed by 0.1 eV, has peaks of 0.97 at 5.8 eV and 0.65 at 7.3 eV."]}, "run_times": {"this_property": ["HSE06 single point with band energies (40 atoms, 16 k-points, bands at 5 k-points, spin-polarised): 79 s on 16 vCPUs (AMD EPYC).", "r²SCAN+U single point with independent-particle optics (40 atoms, 100 k-points, 235 bands, k·p interpolation between the k-points, spin-polarised): 2.8 min on 16 vCPUs (AMD EPYC).", "r²SCAN+U single point with independent-particle optics (40 atoms, 100 k-points, 1 k-point for the optics, 67 empty bands, spin-polarised): 95 s on 16 vCPUs (Intel Xeon).", "Together these used 90 vCPU-minutes."]}}